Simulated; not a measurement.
{"formula": "Zr2FeZn", "space_group": "P4/mmm", "property": "orbital make-up of the electronic states", "method": {"name": "r²SCAN, with Löwdin's projections of the states", "program": "our DFT code", "known_error": "In our tests on 61 crystals, our DFT code and VASP agreed within 0.05 eV on a centre and 1 point on a share nine times in ten, but another choice of orbitals often changes a share by 10 to 60% of itself, and typically moves a centre by 0.1 eV, or by 0.3 for an early metal's d and 0.7 for a metal's p."}, "notes": ["Our DFT code projects the states on free atoms' orbitals, made orthogonal by Löwdin's method, and our own script averages over energy, so counts and shares are approximate.", "A shell's centre is the mean energy of the middle 80% of its filled states, over all its element's atoms, and its marks are the means around their 10% and 90% points. Its count includes its share of the bonds, so a formally empty shell has one too.", "In our tests against measurement (in arXiv:1505.05245 and arXiv:2007.11150), r²SCAN put the d states of Zn and Cd 1.6 to 3.2 eV too high.", "Energies are from the Fermi level, and states are counted down to −12 eV, or −17 for Zr 4d and Zn 3d. A shell may have gaps between its marks, so its centre is a mean and needn't be a level. Weight in a distant band can pull a mark far out, and the centre too.", "Densities of states are of both spins, and are converged to about 5%, except beside narrow peaks and in dips. Those at the Fermi level are averaged over about 0.1 eV, so beside a steep edge they take in its tail.", "The rest of the states lies in shells that aren't named, such as most elements' outer s, or in no orbital, as between the atoms. Most metals' empty p shells aren't projected on, so their neighbours' counts and shares take in part of that weight.", "The remaining notes are on the crystal's structure and ground state.", "r²SCAN puts the magnetic metals Cr, Fe and Co too low in energy beside many of their compounds, so one that has been made can seem unstable, most of all where that element is among its competing phases.", "r²SCAN can give a metal moments that are too large, or that the real one lacks, and can choose the wrong order."], "structure": {"cell": {"a": 4.6, "c": 3.34}, "sites": [["Zr", "2e", 0, 0.5, 0.5], ["Fe", "1a", 0, 0, 0], ["Zn", "1c", 0.5, 0.5, 0]], "relaxed_in": "r²SCAN", "starting_structure": "a calculated one from the Alexandria database"}, "values": {"filled_shells": {"Zr 4d": {"electrons_per_atom": 3.3, "centre_eV": -1.87, "lower_mark_eV": -4.3, "upper_mark_eV": -0.5}, "Fe 3d": {"electrons_per_atom": 6.8, "centre_eV": -1.79, "lower_mark_eV": -3.0, "upper_mark_eV": -0.5}, "Zn 3d": {"electrons_per_atom": 9.9, "centre_eV": -7.33, "lower_mark_eV": -7.4, "upper_mark_eV": -7.2}}, "states_at_the_fermi_level_per_eV_per_atom": 0.6, "mean_states_per_eV_per_atom_in_ranges_from_the_fermi_level": {"−1.5 to 0 eV": 1.03, "−0.3 to 0 eV": 0.76, "0 to 0.3 eV": 0.48, "0 to 1.5 eV": 0.69}, "shares_at_the_fermi_level_percent": {"Zr 4d": 45, "Fe 3d": 26, "Zn 3d": 1, "the rest": 28}, "states_at_the_fermi_level_per_eV_per_atom_of_its_element": {"Zr 4d": 0.55, "Fe 3d": 0.64, "Zn 3d": 0.013}}, "ground_state": {"method": "r²SCAN", "program": "our DFT code", "energy_above_hull_meV_per_atom": 82, "magnetic_order": "ferrimagnetic"}, "notes_on_the_results": {"notes": ["Within 1.5 eV of the Fermi level the density of states, per eV and atom and averaged over about 0.1 eV, is highest (1.45) at −0.75 eV. It stays above half of that from −1.33 to −0.08 eV. Within 1.5 eV of the Fermi level it is lowest (0.45) at +1.10 eV."]}, "run_times": {"this_property": ["Our DFT code, r²SCAN single point with density of states (4 atoms, 704 k-points, 3,920-point k-mesh for the density of states, spin-polarised): 51 s on 4 vCPUs (AMD EPYC)."]}}